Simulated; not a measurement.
{"formula": "Sc3AsTe3", "space_group": "P2_1/m", "property": "Seebeck coefficient against doping and temperature", "of": {"carriers": "holes"}, "method": {"name": "Boltzmann equation at a constant relaxation time, on r²SCAN's bands with spin–orbit coupling and without rVV10", "program": "The DFT code and BoltzTraP2 26.3.1", "known_error": "In our tests on six undoped semimetals at 300 K, it had the wrong sign in four, and missed the measured coefficients by 9 to 177 μV/K. In later tests with the DFT code on ScAs and WSi₂, whose bands overlap by over 1 eV, it had the right signs, and missed their small coefficients by up to 7 μV/K. Our only test on a doped crystal whose bands overlap by over 0.1 eV in r²SCAN was Cu₃SbSe₄, which is really a semiconductor, and there it missed measured coefficients by up to 340 μV/K."}, "notes": ["BoltzTraP2 interpolated the bands from 779 k-points that symmetry leaves distinct, and misses further points near the edges by about 6 meV.", "Each mass is that of one parabolic band with as many holes and the same conductivity or Seebeck coefficient. Those are of the holes alone, and count the undoped crystal's own among them.", "The values without an axis are for grains of all orientations side by side. In so low a symmetry the axes are the conductivity's principal ones, which are found anew at each doping and temperature.", "While one sign of carrier conducts, the coefficient depends on how the relaxation time changes with energy, and not on its length. The second set of values has scattering in proportion to the density of states, which in doped crystals missed measurements by more, nearly always falling short, and sometimes had the wrong sign. Among undoped semimetals it had the measured sign in CoSi, NbP, NbAs, TaAs and ScAs, but on r²SCAN's bands not in Fe₂VAl.", "Doping only moves the Fermi level in the static crystal's bands, which is crude at 10²¹ per cm³. Phonon drag and polarons are left out, and whether the crystal can be so doped or so heated isn't calculated."], "caution": "Some of these results are doubtful; see the notes after them.", "values": {"net_doping_per_cm3": [1e+18, 1e+19, 1e+20, 1e+21], "seebeck_coefficient_microvolt_per_K": {"300 K": [-7, -7, -2, 11], "600 K": [-16, -15, -9, 16], "900 K": [-22, -22, -17, 14]}, "seebeck_coefficient_with_scattering_by_density_of_states_microvolt_per_K": {"300 K": [-12, -12, -12, 15], "600 K": [-20, -20, -19, 8], "900 K": [-20, -20, -19, -2]}, "seebeck_coefficient_by_axis_microvolt_per_K": {"best conducting": {"300 K": [-9, -8, 1, 20], "600 K": [-11, -10, -1, 30], "900 K": [-11, -10, -4, 33]}, "second": {"300 K": [-5, -4, -1, 7], "600 K": [-18, -18, -12, 8], "900 K": [-25, -25, -21, 2]}, "third": {"300 K": [-8, -7, -5, -9], "600 K": [-22, -22, -20, -13], "900 K": [-40, -40, -38, -21]}}, "conductivity_over_relaxation_time_1e18_per_ohm_m_s": {"300 K": [37, 37, 37, 48], "600 K": [41, 41, 40, 47], "900 K": [45, 45, 45, 47]}, "conductivity_over_relaxation_time_by_axis_1e18_per_ohm_m_s": {"best conducting": {"300 K": [47, 46, 46, 77], "600 K": [54, 54, 54, 74], "900 K": [62, 62, 61, 74]}, "second": {"300 K": [36, 36, 36, 43], "600 K": [40, 39, 39, 42], "900 K": [43, 43, 42, 42]}, "third": {"300 K": [28, 28, 28, 23], "600 K": [30, 30, 29, 24], "900 K": [31, 31, 30, 25]}}, "undoped_seebeck_coefficient_microvolt_per_K": {"300 K": -7, "600 K": -16, "900 K": -22}, "undoped_seebeck_coefficient_with_scattering_by_density_of_states_microvolt_per_K": {"300 K": -12, "600 K": -20, "900 K": -20}, "undoped_seebeck_coefficient_by_axis_microvolt_per_K": {"best conducting": {"300 K": -9, "600 K": -11, "900 K": -11}, "second": {"300 K": -5, "600 K": -18, "900 K": -25}, "third": {"300 K": -8, "600 K": -22, "900 K": -40}}, "undoped_conductivity_over_relaxation_time_1e18_per_ohm_m_s": {"300 K": 37, "600 K": 41, "900 K": 45}, "undoped_conductivity_over_relaxation_time_by_axis_1e18_per_ohm_m_s": {"best conducting": {"300 K": 47, "600 K": 54, "900 K": 62}, "second": {"300 K": 36, "600 K": 40, "900 K": 43}, "third": {"300 K": 28, "600 K": 30, "900 K": 31}}, "undoped_carriers_of_each_sign_per_cm3": {"300 K": 1.9e+20, "600 K": 2.5e+20, "900 K": 3.4e+20}, "fermi_level_below_the_valence_band_top_eV": {"300 K": [0.25, 0.25, 0.27, 0.43], "600 K": [0.25, 0.25, 0.27, 0.43], "900 K": [0.25, 0.25, 0.27, 0.43]}, "conductivity_mass_in_electron_masses": {"300 K": [0.25, 0.26, 0.29, 0.6], "600 K": [0.34, 0.34, 0.36, 0.65], "900 K": [0.44, 0.44, 0.46, 0.72]}, "seebeck_mass_in_electron_masses": {"300 K": [0.59, 0.59, 0.58, 0.51], "600 K": [0.62, 0.62, 0.64, 0.52], "900 K": [0.63, 0.63, 0.63, 0.55]}, "highest_power_factor_over_relaxation_time_1e10_W_per_m_K2_s": {"300 K": 1.1, "600 K": 1.3, "900 K": 0.94}, "doping_at_that_power_factor_per_cm3": {"300 K": 6e+20, "600 K": 9e+20, "900 K": 1e+21}, "seebeck_coefficient_at_that_power_factor_microvolt_per_K": {"300 K": 16, "600 K": 17, "900 K": 14}, "overlap_of_these_bands_eV": 0.43}, "structure": {"cell": {"a": 8.151, "b": 4.015, "c": 11.389, "beta": 89.94}, "sites": [["Sc", "2e", 0.1092, 0.25, 0.1213], ["Sc", "2e", 0.1294, 0.25, 0.6298], ["Sc", "2e", 0.6458, 0.25, 0.1307], ["As", "2e", 0.1215, 0.25, 0.8785], ["Te", "2e", 0.1302, 0.25, 0.372], ["Te", "2e", 0.6208, 0.25, 0.3744], ["Te", "2e", 0.6254, 0.25, 0.8739]], "relaxed_in": "r²SCAN+rVV10", "starting_structure": "a calculated one from the Alexandria database"}, "ground_state": {"method": "r²SCAN+rVV10", "program": "dft", "energy_above_hull_meV_per_atom": 48, "magnetic_order": "none"}, "notes_on_the_results": {"notes": ["The undoped crystal's own electrons and holes change the coefficient by 10 μV/K or more up to 10²⁰ per cm³ at 300 K, up to 10²¹ at 600 K and up to 10²¹ at 900 K, and the second set's often at heavier doping and lower temperature too. Those values, of which some even have their sign reversed, hang on the overlap, and on giving electrons and holes the same relaxation time. r²SCAN can close a real gap.", "The bands have an overlap of 0.43 eV, against an overlap of 0.48 eV without spin–orbit coupling. A narrow gap or an overlap can change much with the method, and these results with it.", "Within 0.3 eV of their top, the valence bands have maxima at a point near k = (0, 0.04, 0) (2 valleys) and at a point near k = (0.19, 0.08, −0.03) (4 valleys, 0.19 eV lower). Here k is in the reciprocal axes of the conventional cell. Valleys with a barrier of under 15 meV between them count as one.", "If the real crystal has a gap, even HSE06 may leave it too narrow or closed, since the structure was relaxed without one, which can move the bonds that set it.", "The undoped values hang on the overlap, and the coefficient above all on the assumption that electrons and holes have the same relaxation time.", "The highest power factor is sought among the dopings of 10¹⁷ to 10²¹ per cm³ that give the coefficient the carriers' own sign, and leave the Fermi level within 0.5 eV of the overlap. At 900 K it is still rising at one of those limits. At 300, 600 and 900 K its coefficient is under 100 μV/K in size, so the carriers' own conduction of heat would leave a poor thermoelectric."]}, "run_times": {"this_property": ["r²SCAN single point (14 atoms, 24 k-points): 6 s on 4 vCPUs (Intel Xeon 6975P-C).", "r²SCAN single point (14 atoms, 216 k-points): 18 s on 16 vCPUs (AMD EPYC).", "r²SCAN single point with band energies, 2 runs (14 atoms, 120 k-points): 12 s (bands at 10 k-points) and 19 s (bands at 154 k-points) on 16 vCPUs (AMD EPYC).", "r²SCAN+SOC single point with band energies, 7 runs (14 atoms, 144 k-points): from 51 s (bands at 39 k-points) to 1.9 min (bands at 134 k-points) on 16 vCPUs (AMD EPYC), summing to 11 min.", "BoltzTraP2, band interpolation and Boltzmann transport (14 atoms, 15 bands, 779 irreducible k-points): 24 s on 4 vCPUs (AMD EPYC).", "BoltzTraP2, band interpolation and search for valleys (14 atoms, 15 bands, 779 irreducible k-points): 18 s on 4 vCPUs (AMD EPYC).", "Together these used 3.1 vCPU-hours."]}}